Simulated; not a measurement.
{"material": "amorphous Ti₄₉Ta₂₃Ge₂₀Nb₈ oxide", "nominal_atomic_percent": {"Ge": 6.34, "Nb": 2.54, "O": 68.3, "Ta": 7.29, "Ti": 15.53}, "how_its_cells_were_made": "The learned potential PET-MAD-S 1.6 cooled 6 melts of about 101 atoms (starting temperature 3000 to 3300 K) at 66 to 73 K/ps, with its pressure corrected to DFT's, to 45% of their starting temperature, and then to 300 K in a few ps. VASP, in r²SCAN+rVV10 without spin, then relaxed each glass's atoms and volume at 0 K. Springs kept the hot anions from pairing. So fast a quench leaves more disorder than a real glass has, and the composition may really crystallise or unmix.", "cell": "Number 2 of 6. One cell's values scatter about the glass's.", "atoms_in_the_cell": {"Ge": 6, "Nb": 2, "O": 69, "Ta": 8, "Ti": 16}, "structure": {"method": "A learned potential's quench, last relaxed in r²SCAN+rVV10 by our DFT code.", "cubic_cell_side_angstrom": 10.909, "positions_angstrom": {"Ge": [[8.19, 1.04, 0.73], [5.79, 10.41, 6.8], [1.22, 9.66, 2.98], [5.12, 6.75, 3.93], [3.44, 10.55, 1.18], [8.23, 8.84, 6.41]], "Nb": [[1.14, 3.18, 0.64], [4.95, 7.04, 10.16]], "O": [[8.3, 3.03, 5.28], [0.77, 7.57, 10.08], [1.35, 5.36, 0.86], [1.17, 1.68, 10.62], [0.28, 6.25, 6.4], [4.17, 7.95, 8.82], [3.22, 7.28, 0.15], [7.83, 4.3, 9.15], [6.94, 10.39, 3.15], [3.58, 3.67, 3.86], [2.06, 4.29, 5.78], [6.61, 6.78, 8.92], [4.32, 9.57, 2.29], [9.04, 7.51, 7.19], [8.48, 1.75, 2.31], [4.2, 4.46, 7.68], [2.13, 10.1, 4.38], [7.92, 2.73, 10.9], [3.85, 2.18, 6.15], [6.74, 6.06, 3.68], [9.72, 6.14, 1.06], [1.75, 10.6, 1.59], [6.66, 0.19, 0.19], [2.42, 2.78, 2.1], [7.19, 5.51, 0.92], [1.58, 5.52, 3.42], [5.8, 3.69, 5.06], [4.39, 5.96, 5.3], [8.75, 10.31, 1.27], [9.34, 1.0, 10.26], [10.72, 4.0, 4.63], [8.08, 8.04, 1.97], [9.67, 6.47, 3.76], [1.92, 3.03, 8.23], [2.81, 3.76, 10.65], [5.41, 8.39, 4.3], [3.46, 1.39, 9.14], [10.11, 3.79, 7.76], [5.45, 2.57, 9.85], [4.41, 10.32, 5.74], [1.85, 8.07, 7.86], [4.17, 1.23, 0.97], [5.65, 3.31, 1.69], [3.97, 10.01, 10.5], [9.63, 6.34, 9.19], [8.27, 9.41, 9.65], [8.81, 10.43, 6.96], [8.39, 4.3, 3.17], [6.73, 0.59, 5.75], [10.52, 3.88, 10.45], [1.08, 5.56, 8.7], [9.58, 1.1, 4.72], [5.66, 0.03, 8.43], [6.0, 8.18, 0.26], [4.3, 1.0, 3.67], [10.44, 9.69, 3.19], [8.17, 1.85, 7.92], [1.63, 8.01, 2.48], [4.14, 6.38, 2.52], [10.53, 9.2, 8.38], [1.96, 0.34, 7.03], [5.02, 5.03, 10.17], [0.07, 3.0, 2.39], [1.59, 1.86, 4.58], [1.69, 10.2, 9.53], [7.55, 5.44, 6.42], [10.65, 1.23, 8.38], [8.43, 8.74, 4.73], [6.56, 8.84, 6.89]], "Ta": [[6.45, 4.01, 0.16], [9.22, 2.76, 9.18], [8.0, 5.94, 8.17], [9.45, 2.69, 3.61], [4.03, 4.12, 5.79], [3.76, 3.33, 9.15], [0.14, 7.33, 8.05], [2.85, 0.68, 5.46]], "Ti": [[7.5, 9.25, 0.31], [7.28, 4.59, 4.82], [8.61, 9.46, 3.07], [0.15, 5.8, 4.57], [8.34, 1.33, 6.09], [1.65, 3.47, 3.8], [8.41, 6.16, 2.3], [1.58, 0.91, 8.76], [5.28, 10.12, 3.74], [9.52, 10.56, 8.73], [2.44, 6.55, 1.93], [5.03, 0.63, 9.99], [10.89, 5.89, 10.64], [4.22, 2.42, 2.53], [2.42, 8.51, 9.55], [0.92, 4.33, 7.4]]}}, "density": {"method": "The volume that VASP's r²SCAN+rVV10 gave after the learned potential's quench.", "known_error": "It was 4% from the measured density (root mean square) in 45 oxide glasses and dense films.", "g_per_cm3": 5.04}, "thermal_conductivity": {"method": "Calculated by the harmonic theory of Allen and Feldman, in r²SCAN+rVV10 without spin, by our plane-wave PAW DFT code. That relaxed the cell's atoms again at its volume, to 0.003 eV/Å, and found its force constants by perturbation theory, at 500 eV and Γ. They were interpolated to 4×4×4 wavevectors, with the long-ranged forces of the Born charges. A mode's diffusivity sums its couplings to the others by the heat flux, and we gave that sum's delta function a Gaussian's standard deviation of 1.2 meV, which is four spacings of the lower half of the modes. The modes have Bose–Einstein statistics, and the structure is frozen at every temperature. Anharmonicity, the long free paths of sound waves, any electrons' heat and a film's interfaces are left out.", "known_error": "It usually reads low, and it failed its check on films. For about 55 bulk oxide glasses at room temperature, it gave a median 0.8 of the measured value, and 0.65 to 1.1 for eight in ten. About a quarter of those were measured as diffusivities, which we multiplied by our own heat capacities. For 19 oxide and nitride films the median was 0.8 too, but that range was 0.5 to 1.6, and it predicted the changes between one laboratory's films no better than assuming none. In–Zn and In–Ga–Zn oxides read 0.45 to 0.75, and no oxide of Hf or Zr could be checked. Other temperatures are nearly unchecked, and the cold values can be much lower still, as Si₃N₄'s was at 100 K.", "at_300_k_w_per_m_k": 0.884, "along_x_y_and_z_at_300_k_w_per_m_k": [0.894, 0.826, 0.931], "by_temperature_w_per_m_k": {"100 K": 0.418, "150 K": 0.594, "200 K": 0.722, "250 K": 0.815, "300 K": 0.884, "400 K": 0.974, "500 K": 1.03, "600 K": 1.06}}, "dielectric_response": {"method": "Perturbation theory in r²SCAN+rVV10 by our DFT code, on a shifted 2×2×2 mesh, with the ions' part from the harmonic modes at Γ. One soft mode can dominate that part in a cell.", "known_error": "These weren't themselves checked against measurements. In 356 oxide cells both constants were a median 2% above those of a method in VASP, whose static constant erred by about 25% against measured oxides. That one was 1.6 to 1.8 times too high for five of nine films with much La or Zr, and only 0.4 to 0.6 of the four highest measured constants, those of Nb₂O₅, SrTa₂O₆, LaLuO₃ and a bismuth borate.", "electronic_dielectric_constant": 4.53, "static_dielectric_constant": 18.8, "mean_born_charges_e": {"Ge": 4.03, "Nb": 6.26, "O": -2.45, "Ta": 6.3, "Ti": 5.14}}, "run_times": ["r²SCAN+rVV10 relaxation, perturbation theory with a field and Allen–Feldman sums in our DFT code (101 atoms): 630 s on 16 vCPUs (AMD EPYC)."]}